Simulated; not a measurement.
{"formula": "GdBiCu2O2Se2", "space_group": "P4mm", "property": "Mössbauer parameters", "of": {"nucleus": "155Gd"}, "method": {"name": "r²SCAN", "program": "dft", "known_error": "In our tests its isomer shifts missed 17 measured ones by 0.02 mm/s on average, of a range of 0.7."}, "notes": ["The parameters are for atoms at rest. Velocities are for the γ ray of 86.5 keV. The coupling is eQVzz, for the ground level's tabulated quadrupole moment Q of +1270 mb (Stone, IAEA, INDC(NDS)-0833, 2021).", "The isomer shift is against a source in SmPd₃, from the density at the nucleus by a straight line that is fitted to the measured shifts of 17 sites. Thirteen of those sites are in closely related silicides, and none is in an oxide. In our tests on three metals, Vzz was 0.4 to 1.6 times the measured one.", "Spin–orbit coupling is left out, which can move the gradients at and beside Gd and Bi. In our tests it moved some heavy elements' by next to nothing, and Bi's in Bi₂Se₃ by over half.", "The gradients are those of the magnetic state, whose order, uneven filling of the orbitals or slight distortion can give a site a gradient or an asymmetry that the structure's symmetry forbids.", "The remaining notes are on the crystal's structure and ground state.", "r²SCAN binds monovalent Cu in oxides too weakly against divalent Cu and the metal, by about 0.1 eV for each Cu atom in our test against measurement. So it makes Cu₂O unstable against CuO and Cu, though the real one is stable.", "The ground state's two gaps alone don't show whether spin–orbit coupling has inverted the bands.", "With spin–orbit coupling a gap in r²SCAN is usually too narrow, unless the bands are inverted, so it needn't be nearer the real one than the gap without.", "r²SCAN can choose the wrong magnetic order, or give one to a crystal that really has none."], "values": {"sites": {"Gd": {"isomer_shift_mm_per_s": 0.53, "quadrupole_coupling_mm_per_s": 4.34, "Vzz_1e21_V_per_m2": 9.86, "asymmetry": 0, "Vzz_axis": "along c"}}}, "structure": {"cell": {"a": 3.911, "c": 8.881}, "sites": [["Gd", "1a", 0, 0, 0], ["Bi", "1b", 0.5, 0.5, 0.2722], ["Cu", "2c", 0.5, 0, 0.6472], ["O", "2c", 0.5, 0, 0.1363], ["Se", "1a", 0, 0, 0.4755], ["Se", "1b", 0.5, 0.5, 0.8259]], "relaxed_in": "r²SCAN", "starting_structure": "a calculated one from the Open Quantum Materials Database"}, "ground_state": {"method": "r²SCAN", "program": "dft", "energy_above_hull_meV_per_atom": 21, "magnetic_order": "antiferromagnetic"}, "notes_on_the_results": {"notes": ["No hyperfine field is given, since in our tests at Eu and Gd its contact part was 3 to 8 times the whole measured field.", "The remaining notes are on the crystal's structure and ground state.", "At its size, the gap in r²SCAN is typically 20 to 40% too narrow, by our tests, and can be under half the real one."]}, "run_times": {"this_property": ["r²SCAN single point with electric field gradients (16 atoms, 150 k-points, spin-polarised): 4.1 min on 4 vCPUs (Intel Xeon)."]}}